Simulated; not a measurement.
{"formula": "MgSeO4", "space_group": "Cmcm", "property": "point defect", "of": {"defect": "Li on Mg's site"}, "method": {"name": "HSE06 supercell at one k-point, with the atoms held where r²SCAN left them after a search in PBEsol, and corrected for its size", "program": "VASP 6.6.1, with our DFT code for the band gap and the permittivities, and pydefect 0.10.1 for the correction", "known_error": "Only two deep acceptors' levels were checked, which were 0.06 and 0.13 eV deeper than measured; it binds localised holes less deeply than our study in r²SCAN, by up to 2 eV in the widest gaps."}, "notes": ["Charges from +1 to −1 were calculated, in a supercell of 96 atoms whose images lie 10.9 Å apart. There, at one mean-value k-point, away from Γ, VASP relaxed twelve defect structures with PBEsol, and then, with r²SCAN, the best at each charge that the defect held. A relaxation stops, often at its first step in the second functional, once it is predicted to gain under 4 meV more in the first or 8 meV in the second, and that gain is counted. One that runs out of steps may have up to 50 meV left. The size correction (after Kumagai and Oba) uses a static permittivity of 5.5 to 9.4 by axis.", "The remaining notes are on the crystal's structure and ground state.", "The gap in r²SCAN is typically 20 to 30% too narrow, by our tests."], "caution": "Some of these results are doubtful; see the notes after them.", "structure": {"cell": {"a": 5.441, "b": 8.197, "c": 6.504}, "sites": [["Mg", "4a", 0, 0, 0], ["Se", "4c", 0, 0.3517, 0.25], ["O", "8f", 0, 0.2444, 0.0406], ["O", "8g", 0.2472, 0.4717, 0.25]], "relaxed_in": "r²SCAN", "starting_structure": "a calculated one from the Materials Project"}, "values": {"stable_charges": null, "transition_levels": null}, "ground_state": {"method": "r²SCAN", "program": "our DFT code", "energy_above_hull_meV_per_atom": 0, "magnetic_order": "none"}, "notes_on_the_results": {"notes": ["VASP then ran HSE06 on three of the defect's structures and on the perfect cell, with the atoms held. Those are the states that were stable in r²SCAN or might become so, and the hybrid hasn't tested any other charge. The valence-band top is the perfect cell's highest level, moved by r²SCAN's step from its k-point to the true top, and the gap of 5.3 eV is HSE06's by our DFT code.", "Its levels in HSE06 aren't settled, since not every run finished soundly.", "Counting from the valence-band top, the study from r²SCAN's energies, in the same gap, has (0/−1) at 1.65 eV. That study's energy at a charge of 0 isn't plain r²SCAN's, whose self-interaction tends to spread a carrier. The trapped hole's energy is taken from its orbital, as calculated in the same structure without that carrier.", "These further numbers aren't settled. By HSE06's own states, at 0 and −1, (0/−1) lies 0.94 eV above the valence-band top."]}, "run_times": {"this_property": ["Our DFT code, r²SCAN single point (12 atoms, 60 k-points): 7 s on 4 vCPUs (AMD EPYC).", "Our DFT code, HSE06 single point with band energies (12 atoms, 45 k-points, bands at 2 k-points): 25 s on 16 vCPUs (AMD EPYC).", "Our DFT code, r²SCAN single point with band energies (12 atoms, 180 k-points, bands at 4 k-points): 11 s on 4 vCPUs (AMD EPYC).", "Our DFT code, r²SCAN DFPT Γ-point phonons, permittivity and Born charges with their ground state (12 atoms, 60 k-points, further k-points of its own for the field's response): 22 s on 16 vCPUs (AMD EPYC).", "pydefect, finite-size charge corrections, 19 runs: 2 to 4 s each on 4 vCPUs (AMD EPYC), summing to 55 s.", "Its runs, timed or not, include those on the perfect crystal, and the semilocal search for the defect's structures."]}}